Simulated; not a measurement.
{"formula": "C20H32O6", "space_group": "C2", "property": "relaxed structure and formation energy", "method": {"name": "r²SCAN+rVV10", "program": "dft", "known_error": "On molecular and organic crystals with hydrogen in our tests, none with a Hubbard U, it put 14 formation energies 0.1 eV per atom below their measured enthalpies, and made volumes 5% too small, on average. Its competing phases and elements may have used any of our builds. Put on one zero, their energies agreed within 0.13 meV per atom in nine of ten, but about one magnetic run in fifty ended in another state."}, "notes": ["The hull is built from a list of measured and predicted phases of these elements, in the same method. Most of those were relaxed by a learned potential and then loosely by DFT, which in a few left the potential's cell as it was.", "The formation energy leaves out zero-point energy, which matters with so much hydrogen.", "The cohesive energy is relative to free atoms, and not to free molecules.", "An organic compound can lie far above the hull and still keep, since its bonds change only over high barriers.", "The groups are judged by their atoms' distances, and leave out bonds to metals.", "A label such as C1 counts that element's sites, in the structure's order.", "The formation energy is relative to graphite, H₂ molecules and O₂ molecules.", "Our list of phases has no other structure of this formula, so none was compared.", "In a crystal of molecules, the gap in r²SCAN+rVV10 was typically 35 to 45% narrower than by G₀W₀ in our tests."], "structure": {"cell": {"a": 17.351, "b": 5.446, "c": 12.725, "beta": 126.31}, "sites": [["C", "4c", 0.0073, -0.0248, 0.2342], ["C", "4c", 0.0395, 0.8296, 0.1637], ["C", "4c", 0.0578, 0.1888, 0.8514], ["C", "4c", 0.0877, 0.3461, 0.7828], ["C", "4c", 0.0908, 0.0677, 0.3655], ["C", "4c", 0.1008, 1, 0.474], ["C", "4c", 0.1433, 0.2792, 0.6547], ["C", "4c", 0.1593, 0.2407, 0.3679], ["C", "4c", 0.1797, 0.0864, 0.6088], ["C", "4c", 0.1926, 0.2622, 0.0693], ["H", "4c", 0.0224, 0.7528, 0.9266], ["H", "4c", 0.0357, 0.8561, 0.75], ["H", "4c", 0.0186, 0.3104, 0.8742], ["H", "4c", 0.0256, 0.4353, 0.6971], ["H", "4c", 0.0496, 0.8739, 0.4673], ["H", "4c", 0.0776, 0.9449, 0.138], ["H", "4c", 0.0869, 0.68, 0.2251], ["H", "4c", 0.1387, 0.4881, 0.8469], ["H", "4c", 0.1573, 0.4219, 0.4034], ["H", "4c", 0.1467, 0.3857, 0.0785], ["H", "4c", 0.1425, 0.2645, 0.2713], ["H", "4c", 0.2075, 0.9316, 0.6759], ["H", "4c", 0.2333, 0.1765, 0.4317], ["H", "4c", 0.2371, 0.3734, 0.0528], ["H", "4c", 0.2374, 0.1708, 0.6103], ["H", "4c", 0.2393, 0.1613, 0.1603], ["O", "4c", 0.1314, 0.1862, 0.7418], ["O", "4c", 0.137, 0.086, 0.9696], ["O", "4c", 0.126, 0.4904, 0.6178]], "relaxed_in": "r²SCAN+rVV10", "before_relaxation": {"source": "a measured one from the Crystallography Open Database", "space_group": "C2", "cell": {"a": 18.327, "b": 5.478, "c": 13.272, "beta": 127.94}, "sites": [["C", "4c", 0.0102, 0, 0.2412], ["C", "4c", 0.0411, 0.8816, 0.1685], ["C", "4c", 0.0561, 0.2119, 0.8365], ["C", "4c", 0.0843, 0.3499, 0.7668], ["C", "4c", 0.0913, 0.0805, 0.3749], ["C", "4c", 0.1009, 0.9934, 0.4756], ["C", "4c", 0.1444, 0.2594, 0.6558], ["C", "4c", 0.1573, 0.2579, 0.3845], ["C", "4c", 0.1763, 0.0619, 0.6131], ["C", "4c", 0.1858, 0.2863, 0.0536], ["H", "4c", 0.0125, 0.8043, 0.906], ["H", "4c", 0.0249, 0.8863, 0.7526], ["H", "4c", 0.0259, 0.3313, 0.8525], ["H", "4c", 0.0329, 0.4223, 0.6912], ["H", "4c", 0.0554, 0.8873, 0.461], ["H", "4c", 0.0702, 0.9943, 0.153], ["H", "4c", 0.09, 0.7663, 0.218], ["H", "4c", 0.1296, 0.4683, 0.8153], ["H", "4c", 0.1335, 0.4043, 0.3663], ["H", "4c", 0.143, 0.3903, 0.058], ["H", "4c", 0.1677, 0.2168, 0.3307], ["H", "4c", 0.1922, 0.9293, 0.6663], ["H", "4c", 0.2094, 0.2563, 0.4622], ["H", "4c", 0.219, 0.4013, 0.034], ["H", "4c", 0.2308, 0.1373, 0.6237], ["H", "4c", 0.2356, 0.1883, 0.134], ["O", "4c", 0.1233, 0.1757, 0.7295], ["O", "4c", 0.1333, 0.1117, 0.9549], ["O", "4c", 0.1377, 0.4693, 0.6285]]}}, "values": {"formation_energy_eV_per_atom": -0.273, "energy_above_hull_meV_per_atom": 169, "cohesive_energy_eV_per_atom": 4.51, "band_gap_eV": 4.51, "gap_is_direct": false, "least_direct_gap_eV": 4.58, "density_g_per_cm3": 1.26, "volume_Å3_per_atom": 8.35, "magnetic_order": "none", "covalent_groups_of_non_metals_per_formula_unit": {"C20H32O6": 1}, "dimensions_of_bonding": 0, "is_polar": true, "nearest_neighbours_Å": {"C–H": 1.09, "C–O": 1.21, "C–C": 1.34}, "neighbours": {"C1": "1 H at 1.09 Å and 3 C (1 at 1.51, 1 at 1.53 and 1 at 1.54 Å)", "C2 and C8": "3 H at 1.09 Å and 1 C at 1.50 to 1.53 Å", "C3": "1 H at 1.10 Å, 1 O at 1.42 Å and 2 C at 1.52 and 1.54 Å", "C4": "2 H at 1.09 Å (108° apart), 1 O at 1.44 Å and 1 C at 1.52 Å (O–C–C 107°)", "C5": "3 C (1 at 1.34, 1 at 1.50 and 1 at 1.51 Å)", "C6": "1 H at 1.09 Å and 2 C at 1.34 and 1.50 Å (C–C–C 125°)", "C7": "2 O at 1.21 and 1.34 Å (124° apart) and 1 C at 1.51 Å", "C9": "2 H at 1.09 Å (110° apart) and 2 C at 1.50 and 1.51 Å (C–C–C 111°)", "C10": "3 H (1 at 1.09 and 2 at 1.10 Å) and 1 O at 1.42 Å", "H1, H2, H3, H4, H5, H6, H7, H8, H9, H10, H11, H12, H13, H14, H15 and H16": "1 C at 1.09 to 1.10 Å", "O1 and O2": "2 C at 1.34 to 1.44 Å (114 to 116° apart)", "O3": "1 C at 1.21 Å"}, "lowest_mixture_of_other_formulas": [{"formula": "CH4", "space_group": "I-43m", "share_of_atoms": 0.431, "formation_energy_eV_per_atom": -0.258, "structure_is_from": "the Materials Project"}, {"formula": "H2O", "space_group": "R-3", "share_of_atoms": 0.31, "formation_energy_eV_per_atom": -1.067, "structure_is_from": "the Materials Project"}, {"formula": "C", "share_of_atoms": 0.259}], "energy_above_that_mixture_meV_per_atom": 169}, "measured": ["The calculation began from the structure of COD 1507325 (Su et al., Organic letters, 2003, doi:10.1021/ol034608z)."], "notes_on_the_results": {"notes": ["DFT reaches this structure both by itself and after a learned potential has taken the relaxation's first steps. No distortion of lower symmetry was looked for, except any that an order of spins or orbitals brings, so the crystal may be unstable against one.", "Its volume ends 8% smaller than in the measured structure from which it began. The calculation leaves out thermal and zero-point expansion.", "The strongest bonds, judged by their lengths, form separate C₂₀H₃₂O₆ groups, and the shortest contact between those is H–H at 2.25 Å. Between atoms other than H it is C–O at 3.21 Å.", "No moments survive from a start with parallel spins.", "The band gap is indirect, from a point near k = (1, 0.2, 0) to the zone-boundary point k = (0, 0, 0.5). The least direct gap lies at a point near k = (0.57, 0, 0.16). Here k is in the reciprocal axes of the conventional cell."]}, "run_times": {"relaxation_and_ground_state": ["The learned potential PET-MAD, first guess at the structure, which DFT may not use (58 atoms): 33 s on 4 vCPUs (Intel Xeon).", "r²SCAN+rVV10 single point, 2 runs (58 atoms, 24 k-points, spin-polarised): 18 to 21 s each on 16 vCPUs (AMD EPYC).", "r²SCAN+rVV10 relaxation, 4 runs (58 atoms): from 14 s (24 k-points, 2 steps) to 70 s (24 k-points, 19 steps) on 16 vCPUs (AMD EPYC), summing to 2.4 min.", "r²SCAN+rVV10 single point with band energies, 2 runs (58 atoms, 24 k-points): 11 s (bands at 34 k-points) and 34 s (bands at 66 k-points) on 16 vCPUs (AMD EPYC).", "Together these used 64 vCPU-minutes."]}}